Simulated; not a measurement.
{"formula": "Hf7B4C4", "space_group": "Immm", "property": "optical response and colour of a metal", "method": {"name": "r²SCAN", "program": "dft", "known_error": "In our tests on 21 metals, its reflectance near 633 nm missed the measured one by 4 percentage points in the median, but by 19 to 28 in copper, TiN and AuAl₂, and in an earlier test by 38 in VN."}, "notes": ["The spectrum is that of independent particles, without local fields or spin–orbit coupling. The free electrons' damping isn't calculated, but taken as 0.1 eV. The transitions between bands are smeared by 0.1 eV, and their lifetimes, which would smooth peaks and dips, are left out.", "A reflectance is a flat surface's at normal incidence, and the colour is that of its mirror reflection in daylight. They and ε are means over polarisations. The film is free-standing and has that mean ε, and the sunlight is AM1.5G. The sphere is far smaller than the wavelength, and a value for a range is a mean over photon energy. The dip is the lowest clear local minimum from 390 to 750 nm, and its place is only rough.", "The lowest plasmon is taken as the first energy at which ε₁ rises through zero with an ε₂ under 2, or under 5 if that zero is sharp. The strongest peak of energy loss can lie far higher. Over 8 eV ε₁ often grazes zero, so the plasmon can be many eV wide, and another zero could have counted. Its energy hasn't been tested against measurement."], "structure": {"cell": {"a": 3.225, "b": 3.362, "c": 33.693}, "sites": [["Hf", "2a", 0, 0, 0], ["Hf", "4j", 0.5, 0, 0.0799], ["Hf", "4j", 0.5, 0, 0.2165], ["Hf", "4j", 0.5, 0, 0.3504], ["B", "4i", 0, 0, 0.4728], ["B", "4j", 0.5, 0, 0.4447], ["C", "4j", 0.5, 0, 0.146], ["C", "4j", 0.5, 0, 0.2849]], "relaxed_in": "r²SCAN", "starting_structure": "a calculated one, made by putting other elements into a structure from the Materials Project or the Crystallography Open Database and relaxing it with the learned potential PET-OMat"}, "values": {"unscreened_plasma_energy_of_free_electrons_eV": 3.3, "least_unscreened_plasma_energy_over_polarisations_eV": 1.38, "polarisation_of_plasmon_and_onset": "along a", "lowest_plasmon_eV": 21.43, "interband_onset_eV": null, "reflectance_percent": {"450 nm": 46, "550 nm": 47, "633 nm": 43, "650 nm": 43}, "permittivity_at_633_nm": {"ε1": 11, "ε2": 15}, "dip_in_reflectance": {"wavelength_nm": 660, "reflectance_percent": 43}, "interband_ε2": {"0.5 eV": 18, "0.75 eV": 18, "1 eV": 20, "1.25 eV": 19, "1.5 eV": 18, "2 eV": 16, "3 eV": 18, "5 eV": 8.0}, "colour_CIELAB": {"L*": 74, "a*": -2, "b*": 0, "C*": 2}, "sunlight_absorbed_by_an_opaque_piece_percent": 52, "daylight_through_a_10_nm_film_percent": 25, "width_of_hyperbolic_range_eV": 0.33, "absorption_of_a_small_sphere_in_water_um2_per_um3": {"400 to 700 nm": 11, "700 to 1350 nm": 5.7}, "mean_interband_ε2_from_800_to_2500_nm": 19}, "ground_state": {"method": "r²SCAN", "program": "dft", "energy_above_hull_meV_per_atom": 45, "magnetic_order": "none"}, "notes_on_the_results": {"notes": ["The free electrons' plasma energy is 3.30 eV (4.0 along a, 3.9 along b and 1.4 along c). The plasmon is given for light polarised along a, where the crystal conducts best. That polarisation's ε₁ first rises through zero at 0.79 eV, but with an ε₂ of 20 that is too damped to count as a plasmon. The lowest zero that is sharp, or has little loss, is the plasmon at 21.43 eV.", "Up to 8 eV, the mean ε₂ of the transitions between bands has local peaks of 20 at 1.1 eV and 17 at 2.5 eV. For light polarised along a, the ε₂ of the transitions between bands is already over 1 at 0.3 eV, the lowest energy that is looked at, so no onset is given. A clear window, in which it stays under 1 just above the plasmon, is looked for only where the plasmon lies under 5 eV.", "At 633 nm, by axis, ε is 10 + 12i along a, 10 + 13i along b and 12 + 21i along c. Depending on the polarisation, it reflects 39% along a, 41% along b and 50% along c, a contrast of 10 points by the unrounded values.", "The absorption of a small sphere of it in water has no strong, clear peak between 0.5 and 5 eV, but rises to 40 μm² per μm³ by 5 eV. The sphere's plasmon needs ε₁ near −3.5 and a small ε₂.", "From 0.33 eV to 0.66 eV the crystal is hyperbolic: ε₁ is negative for one polarisation and positive for another, and in both larger in size than ε₂. The loss matters least at 0.45 eV, where ε is −46 + 28i along a, −54 + 38i along b and 33 + 23i along c. Its lower end is set by the positive ε₁, and just beyond it ε is 25 + 26i along c. Its upper end is set by the negative ε₁, and just beyond it ε is −17 + 17i along b."]}, "run_times": {"this_property": ["r²SCAN single point with independent-particle optics (15 atoms, 400 k-points, 100-point k-mesh for the optics, 201 bands, k·p interpolation between the k-points): 38 s on 16 vCPUs (AMD EPYC)."]}}